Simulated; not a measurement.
{"formula": "Cs3Li2I5", "space_group": "Imm2", "property": "Bader charges", "method": {"name": "r²SCAN+rVV10, with Bader's analysis of the density", "program": "our DFT code", "known_error": "In our tests on over 100 crystals, our DFT code's and VASP's mean charges of an element differed by 0.01 e in the median, and by about 0.3 e at most, in perchlorates, where our DFT code's match a calculation with all the electrons."}, "notes": ["Sites are numbered by element in the order of the structure's list, and are given only where an element's atoms differ by 0.05 e or more.", "A Bader charge is not an oxidation state: in a salt it's usually smaller, and in an alloy it also counts how the atoms share the space.", "Our own script averages the atoms' charges, and gives any maximum of the density on a bond between two like atoms of a non-metal or metalloid to those atoms.", "The values leave out spin–orbit coupling.", "The remaining notes are on the crystal's structure and ground state.", "The gap of a halide in r²SCAN+rVV10 is typically 25 to 35% too narrow, by our tests.", "With spin–orbit coupling a gap in r²SCAN+rVV10 is usually too narrow, so it needn't be nearer the real one than the gap without."], "values": {"mean_charges_e": {"Cs": 0.82, "Li": 0.89, "I": -0.85}, "charges_of_unlike_sites_e": {"I1": -0.81, "I2": -0.88, "I3": -0.84}, "mean_basin_volumes_Å3": {"Cs": 40.1, "Li": 4.2, "I": 55.9}}, "structure": {"cell": {"a": 4.644, "b": 27.165, "c": 6.468}, "sites": [["Cs", "2a", 0, 0, 0], ["Cs", "4d", 0, 0.1179, 0.4985], ["Li", "4d", 0, 0.2836, 0.4574], ["I", "2b", 0, 0.5, 0.0008], ["I", "4d", 0, 0.2699, 0.0269], ["I", "4d", 0, 0.384, 0.5038]], "relaxed_in": "r²SCAN+rVV10", "starting_structure": "a calculated one from the Open Quantum Materials Database"}, "ground_state": {"method": "r²SCAN+rVV10", "program": "our DFT code", "energy_above_hull_meV_per_atom": 1, "magnetic_order": "none"}, "run_times": {"this_property": ["Our DFT code, r²SCAN+rVV10 single point with Bader charges (10 atoms, 96 k-points): 90 s on 4 vCPUs (Intel Xeon)."]}}